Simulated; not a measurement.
{"formula": "RbCeSi2O6", "space_group": "C2/c", "property": "refractive index and optical absorption", "method": {"name": "r²SCAN+U by independent particles, moved to HSE06's gap, without excitons, local fields, phonons or spin–orbit coupling", "program": "dft", "known_error": "We have no test on magnets, and in our tests on 54 other crystals with direct gaps over 1.2 eV, it missed the refractive index measured below the gap by 3% on average."}, "notes": ["Spin–orbit coupling, which is left out, splits a partly filled f shell, and may change the gap and this spectrum markedly.", "The onsets share the error of HSE06's gap. We have no test on such magnets, and in our tests on 44 magnetic insulators of 3d metals HSE06 missed the measured gap by 0.7 eV on average.", "Coordinates of k are in the reciprocal axes of the conventional cell.", "The remaining notes are on the crystal's structure and ground state.", "In our tests on UO₂, CeO₂ and CeF₃, the gap in r²SCAN+U was about 1 to 3 eV too narrow (against the measured gaps in Chen and Kaltsoyannis, J. Phys. Chem. C 126, 11426, 2022; Lukens et al., Chemical Science, 2023; and Itoh et al., Journal of Luminescence, 2009).", "r²SCAN+U can choose the wrong magnetic order, or give one to a crystal that really has none."], "caution": "Some of these results are doubtful; see the notes after them.", "values": {"refractive_index_at_long_wavelengths": 1.65, "electronic_permittivity": 2.72, "refractive_index_at_589_nm": 1.66, "refractive_index_at_589_nm_by_polarisation": {"at 29° from c": 1.63, "at 38° from a": 1.68, "along b": 1.68}, "birefringence_at_long_wavelengths": 0.045, "birefringence_at_589_nm": 0.048, "abbe_number": 72, "onset_of_direct_absorption_at_1_per_μm_eV": 4.43, "onset_above_band_gap_eV": 0.01, "onset_of_direct_absorption_at_10_per_μm_eV": 8.07, "direct_absorption_at_589_nm_per_μm": 0, "efficiency_of_an_ideal_solar_cell_0.5_μm_thick_by_direct_absorption_percent": 0.0}, "structure": {"cell": {"a": 10.494, "b": 10.412, "c": 5.364, "beta": 99.14}, "sites": [["Rb", "4e", 0, 0.1707, 0.25], ["Ce", "4e", 0, 0.6234, 0.25], ["Si", "8f", 0.2223, 0.0804, 0.7875], ["O", "8f", 0.1213, 0.4248, 0.161], ["O", "8f", 0.1523, 0.2169, 0.7442], ["O", "8f", 0.1721, 0.0081, 0.0314]], "relaxed_in": "r²SCAN+U (U = 1 eV on Ce)", "starting_structure": "a calculated one from the Alexandria database"}, "ground_state": {"method": "r²SCAN+U", "program": "dft", "energy_above_hull_meV_per_atom": 41, "magnetic_order": "ferromagnetic", "kind_of_order_is_decided_in_this_method": false}, "notes_on_the_results": {"notes": ["Every transition is moved up by 2.34 eV, which makes the least direct gap 4.43 eV, as in HSE06. That is also its band gap, to within 0.02 eV.", "The transition across r²SCAN+U's least direct gap, at a point near k = (0.36, 0.01, 0.27), is forbidden or nearly so: its Kane energy 2|p|²/m is under 0.01 eV. No transition at that point up to 3.0 eV higher has a mean Kane energy of 1 eV.", "Some polarisation reaches 1 per μm at 4.43 eV, and each has done so by 5.54 eV. But they don't all reach it at once until 5.83 eV.", "Up to 11 eV, the mean ε₂, smoothed by 0.1 eV, has peaks of 0.19 at 6.0 eV and 2.2 at 9.8 eV.", "The shift exceeds the gap that it corrects, so the strength of the absorption near the edge is uncertain. Where that absorption is strong, the index is uncertain too, even at long wavelengths. In a magnet one shift for all transitions is crude, and those within an ion's own shell, which colour many such crystals, are missing. r²SCAN+U misplaces the f levels of Ce, so the transitions from or to them are unreliable.", "The remaining notes are on the crystal's structure and ground state.", "The magnetic order is undecided, since the lowest states are too close to rank with confidence."]}, "run_times": {"this_property": ["HSE06 single point with band energies (20 atoms, 30 k-points, bands at 6 k-points, spin-polarised): 9.2 min on 16 vCPUs (Intel Xeon).", "r²SCAN+U single point with independent-particle optics, 2 runs (20 atoms, 160 k-points, spin-polarised): 96 s (1 k-point for the optics, 53 empty bands) and 16 min (86 empty bands, k·p interpolation between the k-points) on 16 vCPUs (Intel Xeon).", "Together these used 7.0 vCPU-hours."]}}